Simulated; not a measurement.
{"material": "amorphous SiO₂/largely crystalline HfO₂ with an oxide layer of 75% Na and 25% Mo", "family": "dipole layers between amorphous silica and largely crystalline hafnia", "design": {"dopant": "Na", "codopant": "Mo", "share": 25}, "added_cations_1e14_per_cm2": {"Mo": 1.81, "Na": 5.44}, "method": "Learned potentials made this structure. NEP89 quenched the two films, and PET-MAD relaxed them, and then, with every mass set to 25 u, melted the middle of the stack at 5000 K, held it at 3200 K for 4.5 ps, cooled it to 1400 K in 9 ps and then to 100 K, and relaxed it. r²SCAN at 500 eV (PAW, Γ point, dipole correction) then relaxed it for up to 12 steps, towards 0.12 eV/Å. Atoms tagged 0 stayed where the potentials put them, and those tagged 2 moved as one body. The undoped stacks' and crystalline oxides' values were calculated beforehand in the DFT code, with the same PAW files. A threshold shift is the vacuum step of a blank, which is the same stack with a layer of HfO₂, less this stack's.", "check_against_measurements": "This method missed its check: for six elements, differences between mean shifts were 0.32 V off, where 0.25 was allowed and predicting no change gives 0.44. That supports a large change's direction, and not its size. The other quantities are unchecked. No measured shift was compared for Mo. No measured shift was compared for Na.", "limits": "There is no silicon channel, gate metal or fixed charge, and the layer was put at the interface by hand. The potentials have no explicit long-range electrostatics. PET-MAD's energies favour large dipoles more than r²SCAN's do, so it probably exaggerates differences between layers. The slab's free faces can set its gap. The melt's height is fixed by an assumed volume for each oxide, which the added thickness mostly repeats.", "note": "This is one small glass. Its step scatters from glass to glass by 0.6 to 1.2 V, depending on the layer, so only the mean of many is a prediction. A state's shares are as the DFT code divides it among the atoms, and another division would give other shares.", "zero_of_the_shifts": "The blank only adds HfO₂ to HfO₂, which should shift nothing, yet its vacuum step lies 0.26 ± 0.05 V from that of the stack with no layer, for an unknown cause. So the zero of these shifts is unsure by about that much, and those from the blank were mostly more negative than the measured ones.", "threshold_shift_of_all_cells_V": {"mean": -1.388, "standard_error": 0.07, "cells": 127, "mean_from_the_stack_with_no_layer": -1.122}, "r2SCAN": {"vacuum_step_hafnia_less_silica_eV": -0.879, "slab_gap_eV": 1.971, "highest_filled_state_shares": {"O": 0.94, "Si": 0.04, "Hf": 0.0, "Mo": 0.0, "Na": 0.01}, "lowest_empty_state_shares": {"O": 0.42, "Si": 0.01, "Hf": 0.02, "Mo": 0.55, "Na": 0.0}, "threshold_shift_V": -0.504, "largest_force_left_eV_per_angstrom": 0.071, "dopants": {"Mo": {"effective_coordination_number": 3.93, "oxygen_bond_angstrom": 1.767, "share_of_its_oxygens_on_Si": 0.38, "share_of_its_oxygens_on_Hf": 0.5}, "Na": {"effective_coordination_number": 3.63, "oxygen_bond_angstrom": 2.358, "share_of_its_oxygens_on_Si": 0.88, "share_of_its_oxygens_on_Hf": 0.12}}, "Si_O_Si_bridges": 43, "oxygens_on_one_Si": 11, "O_O_bonds": 0}, "structure_from_the_learned_potentials": {"cell_angstrom": [10.5, 10.5, 29.0], "elements": "O O O O O O O O Si O Si O O O Si O Si O O Si O Si O O Si Si Si O O O Si O O O Si O Si O O O Si O O O O O O O O Si Si Si Si O Si O O O O Si O O Si O Si O Si O O O Si Si Hf O O Hf Hf O O O O Hf O O O O O Hf O Hf O O O O Hf O O Hf O Hf O Hf O O O O O O Hf O O O O Hf Hf Hf O Hf O O Hf O O O Hf O Hf O O O Hf Hf O O Hf O Hf O O O Hf O Hf O Mo O O Na O Na O O Mo Na O O Na Na O O Na", "tags": "00101010110110110010100000011110010101010110100010100010111100111010101121212222121221211112112121121212221122221211212211212212212211211112121111111111111111111", "positions_angstrom": [[5.346, 7.885, 5.608], [6.791, 5.822, 6.009], [10.428, 5.194, 13.91], [0.037, 2.566, 6.824], [6.437, 5.729, 12.336], [3.437, 4.273, 8.243], [8.37, 3.953, 12.5], [1.665, 0.792, 5.856], [3.73, 8.451, 11.587], [6.116, 0.736, 10.437], [1.586, 2.216, 6.618], [7.437, 5.01, 10.145], [10.224, 7.818, 11.348], [2.336, 8.826, 7.354], [7.238, 10.356, 9.569], [1.721, 3.325, 10.05], [7.77, 0.373, 6.457], [4.191, 5.452, 5.984], [6.104, 3.224, 11.414], [1.474, 7.513, 7.831], [5.206, 6.203, 14.465], [8.383, 5.905, 6.278], [7.542, 0.557, 8.052], [5.347, 9.317, 7.804], [9.937, 8.491, 6.068], [5.214, 8.133, 8.919], [2.143, 9.734, 5.993], [3.505, 10.014, 11.84], [4.897, 7.82, 12.476], [4.07, 8.15, 10.014], [9.744, 3.724, 13.427], [5.153, 6.782, 8.004], [8.458, 3.424, 8.143], [10.15, 10.237, 13.541], [2.932, 2.97, 9.058], [4.457, 10.355, 14.384], [5.375, 6.476, 6.407], [0.143, 7.054, 15.978], [8.534, 5.994, 7.903], [2.305, 7.806, 11.917], [9.028, 3.075, 6.646], [2.066, 0.925, 13.617], [9.998, 4.815, 9.682], [8.937, 9.77, 6.158], [1.401, 5.595, 11.267], [9.098, 7.178, 5.532], [3.725, 9.862, 5.552], [1.899, 6.135, 7.051], [8.624, 10.203, 10.302], [8.52, 4.809, 9.014], [6.074, 7.014, 13.233], [2.922, 4.879, 6.812], [5.168, 9.394, 6.176], [10.449, 7.977, 7.523], [0.587, 5.638, 15.343], [0.84, 8.941, 5.289], [6.646, 8.703, 9.622], [0.165, 3.482, 11.992], [9.164, 2.786, 17.558], [0.502, 0.838, 14.319], [6.382, 10.398, 5.743], [2.355, 1.893, 8.004], [1.12, 7.173, 11.01], [4.158, 2.346, 9.862], [5.192, 1.946, 11.047], [8.192, 1.866, 5.949], [3.612, 0.438, 13.222], [2.261, 3.598, 6.02], [1.512, 7.362, 9.411], [8.988, 4.465, 5.794], [0.622, 4.31, 10.721], [7.113, 4.446, 11.66], [3.893, 2.398, 23.286], [0.529, 0.636, 15.943], [2.604, 4.151, 23.656], [5.521, 7.843, 18.425], [1.228, 4.15, 22.186], [0.105, 9.4, 21.889], [7.885, 5.893, 21.695], [7.88, 9.395, 21.695], [4.299, 1.763, 12.416], [3.89, 9.398, 23.286], [9.225, 7.636, 19.686], [5.358, 5.899, 21.888], [5.044, 7.648, 23.707], [6.36, 5.964, 18.161], [2.632, 9.398, 21.703], [5.53, 3.952, 18.219], [4.15, 7.359, 16.753], [0.238, 4.202, 18.233], [6.803, 0.623, 20.093], [7.85, 7.647, 23.647], [9.508, 9.308, 17.816], [3.948, 4.346, 19.433], [1.227, 7.651, 22.188], [9.321, 0.743, 19.395], [2.599, 0.648, 23.657], [2.789, 9.392, 19.583], [1.439, 7.682, 20.039], [3.895, 5.898, 23.284], [1.276, 2.365, 18.179], [6.479, 4.15, 22.181], [4.273, 9.527, 18.147], [10.29, 7.651, 23.711], [5.046, 4.149, 23.708], [2.602, 7.651, 23.659], [6.778, 2.229, 18.126], [1.511, 0.562, 19.931], [9.138, 9.398, 23.278], [2.635, 5.902, 21.702], [0.108, 2.401, 21.89], [5.354, 9.401, 21.891], [1.481, 4.15, 20.048], [9.14, 2.4, 23.279], [5.393, 0.636, 18.605], [0.37, 0.427, 17.908], [5.041, 0.65, 23.71], [2.769, 2.374, 19.545], [7.848, 0.651, 23.644], [10.288, 0.649, 23.708], [0.119, 7.574, 18.099], [9.256, 4.105, 19.785], [7.851, 4.152, 23.656], [6.747, 7.717, 20.038], [6.471, 0.65, 22.178], [7.882, 2.407, 21.695], [8.232, 9.432, 19.482], [0.111, 5.901, 21.895], [10.293, 4.148, 23.71], [4.0, 0.676, 20.029], [1.225, 0.65, 22.186], [9.14, 5.897, 23.281], [0.619, 4.349, 16.265], [4.256, 2.258, 18.074], [6.474, 7.65, 22.178], [3.991, 7.503, 19.651], [2.706, 5.92, 19.678], [6.706, 4.093, 19.954], [6.761, 9.457, 18.054], [2.633, 2.396, 21.704], [8.048, 5.884, 19.521], [5.356, 2.401, 21.89], [8.189, 2.402, 19.603], [1.516, 5.937, 18.106], [7.878, 2.843, 16.182], [10.454, 2.362, 14.045], [7.221, 7.95, 13.758], [9.734, 8.066, 14.164], [1.529, 9.262, 17.991], [0.207, 10.222, 11.347], [6.451, 3.908, 16.313], [4.05, 4.652, 16.618], [3.872, 6.056, 15.65], [8.312, 9.344, 12.315], [2.244, 5.955, 14.883], [9.374, 5.836, 17.995], [6.428, 9.804, 15.018], [2.253, 3.074, 12.877], [7.478, 1.282, 15.596], [8.674, 3.716, 14.884], [8.969, 7.99, 9.487]]}, "structure_after_r2SCAN": {"cell_angstrom": [10.5, 10.5, 29.0], "elements": "O O O O O O O O Si O Si O O O Si O Si O O Si O Si O O Si Si Si O O O Si O O O Si O Si O O O Si O O O O O O O O Si Si Si Si O Si O O O O Si O O Si O Si O Si O O O Si Si Hf O O Hf Hf O O O O Hf O O O O O Hf O Hf O O O O Hf O O Hf O Hf O Hf O O O O O O Hf O O O O Hf Hf Hf O Hf O O Hf O O O Hf O Hf O O O Hf Hf O O Hf O Hf O O O Hf O Hf O Mo O O Na O Na O O Mo Na O O Na Na O O Na", "tags": "00101010110110110010100000011110010101010110100010100010111100111010101121212222121221211112112121121212221122221211212211212212212211211112121111111111111111111", "positions_angstrom": [[5.346, 7.885, 5.608], [6.791, 5.822, 6.009], [10.239, 5.06, 13.74], [0.037, 2.566, 6.824], [6.68, 5.637, 12.478], [3.437, 4.273, 8.243], [8.367, 3.622, 12.285], [1.665, 0.792, 5.856], [3.795, 8.379, 11.55], [6.104, 0.746, 10.447], [1.586, 2.216, 6.618], [7.394, 4.987, 10.12], [10.321, 7.702, 11.378], [2.336, 8.826, 7.354], [7.22, 10.347, 9.576], [1.649, 3.309, 9.928], [7.77, 0.373, 6.457], [4.191, 5.452, 5.984], [5.967, 3.271, 11.404], [1.474, 7.513, 7.831], [5.118, 6.251, 14.364], [8.383, 5.905, 6.278], [7.542, 0.557, 8.052], [5.347, 9.317, 7.804], [9.937, 8.491, 6.068], [5.214, 8.133, 8.919], [2.143, 9.734, 5.993], [3.562, 9.917, 11.892], [5.059, 7.691, 12.242], [4.021, 8.201, 9.947], [9.704, 3.524, 13.286], [5.153, 6.782, 8.004], [8.458, 3.424, 8.143], [10.18, 10.137, 13.391], [2.932, 2.97, 9.058], [4.564, 10.249, 14.384], [5.375, 6.476, 6.407], [0.026, 6.879, 15.775], [8.534, 5.994, 7.903], [2.415, 7.668, 11.919], [9.028, 3.075, 6.646], [2.128, 0.807, 13.678], [9.96, 4.841, 9.746], [8.937, 9.77, 6.158], [1.463, 5.495, 11.262], [9.098, 7.178, 5.532], [3.725, 9.862, 5.552], [1.899, 6.135, 7.051], [8.561, 10.193, 10.387], [8.52, 4.809, 9.014], [6.144, 6.975, 13.2], [2.922, 4.879, 6.812], [5.168, 9.394, 6.176], [10.449, 7.977, 7.523], [0.454, 5.463, 15.148], [0.84, 8.941, 5.289], [6.631, 8.696, 9.623], [0.215, 3.345, 11.93], [9.006, 2.51, 17.33], [0.52, 0.691, 14.226], [6.382, 10.398, 5.743], [2.355, 1.893, 8.004], [1.211, 7.075, 11.005], [4.096, 2.301, 9.9], [5.147, 1.924, 11.066], [8.192, 1.866, 5.949], [3.668, 0.342, 13.26], [2.261, 3.598, 6.02], [1.551, 7.312, 9.405], [8.988, 4.465, 5.794], [0.624, 4.256, 10.704], [7.12, 4.359, 11.622], [3.696, 2.127, 23.044], [0.444, 0.438, 15.827], [2.407, 3.88, 23.414], [5.321, 7.556, 18.211], [1.031, 3.878, 21.944], [-0.091, 9.129, 21.647], [7.688, 5.622, 21.453], [7.683, 9.124, 21.452], [4.315, 1.682, 12.457], [3.693, 9.127, 23.044], [9.019, 7.369, 19.445], [5.162, 5.628, 21.646], [4.847, 7.377, 23.465], [6.17, 5.696, 17.909], [2.435, 9.127, 21.461], [5.352, 3.671, 17.915], [3.816, 7.01, 16.691], [0.062, 3.957, 18.004], [6.594, 0.352, 19.841], [7.653, 7.376, 23.405], [9.324, 9.076, 17.612], [3.756, 4.112, 19.104], [1.03, 7.38, 21.945], [9.117, 0.486, 19.214], [2.402, 0.377, 23.415], [2.609, 9.119, 19.352], [1.245, 7.42, 19.805], [3.699, 5.627, 23.042], [1.108, 2.129, 17.97], [6.282, 3.878, 21.939], [4.091, 9.244, 17.921], [10.093, 7.38, 23.469], [4.849, 3.877, 23.466], [2.405, 7.38, 23.417], [6.614, 1.927, 17.825], [1.317, 0.303, 19.699], [8.941, 9.127, 23.036], [2.438, 5.631, 21.46], [-0.089, 2.129, 21.648], [5.157, 9.129, 21.649], [1.304, 3.901, 19.816], [8.943, 2.128, 23.037], [5.192, 0.368, 18.355], [0.192, 0.18, 17.758], [4.845, 0.378, 23.468], [2.598, 2.139, 19.302], [7.652, 0.38, 23.401], [10.092, 0.378, 23.465], [-0.062, 7.336, 17.879], [9.062, 3.844, 19.547], [7.654, 3.88, 23.414], [6.553, 7.454, 19.801], [6.274, 0.379, 21.936], [7.685, 2.136, 21.453], [8.03, 9.168, 19.241], [-0.086, 5.63, 21.652], [10.096, 3.876, 23.467], [3.802, 0.417, 19.772], [1.028, 0.378, 21.943], [8.943, 5.626, 23.039], [0.478, 4.152, 16.044], [4.078, 1.996, 17.831], [6.277, 7.379, 21.935], [3.811, 7.253, 19.466], [2.525, 5.667, 19.442], [6.5, 3.796, 19.68], [6.575, 9.165, 17.782], [2.437, 2.125, 21.462], [7.86, 5.615, 19.266], [5.159, 2.129, 21.648], [7.984, 2.144, 19.358], [1.316, 5.688, 17.896], [7.752, 2.55, 15.93], [10.486, 2.225, 13.961], [7.216, 7.971, 13.771], [9.67, 7.876, 13.714], [1.346, 9.005, 17.781], [0.128, 10.052, 11.231], [6.322, 3.614, 16.04], [3.947, 4.344, 16.254], [3.723, 5.836, 15.429], [7.973, 10.118, 12.699], [2.106, 5.708, 14.631], [9.185, 5.578, 17.752], [6.392, 9.474, 15.289], [2.193, 3.039, 13.153], [7.448, 1.003, 15.243], [8.581, 3.463, 14.684], [8.848, 7.915, 9.752]]}, "run_times": ["melt and quench of 2 cells with the learned potential PET-MAD, 64 runs (161 atoms): 1,928 to 7,036 s each on 4 vCPUs (AMD EPYC, Intel Xeon).", "r²SCAN relaxation, 127 runs (161 atoms): 103 to 718 s each on 16 vCPUs (AMD EPYC, Intel Xeon).", "HSE06 single point, 4 runs (161 atoms): 745 to 790 s each on 16 vCPUs (AMD EPYC, Intel Xeon)."]}